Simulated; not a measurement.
{"formula": "SrLaGa3O7", "space_group": "Cmm2", "property": "infrared spectrum", "method": {"name": "r²SCAN, from the harmonic vibrations at Γ and the Born charges", "program": "dft", "known_error": "In our tests of r²SCAN on 200 measured infrared and Raman lines of 41 crystals, half of the frequencies were within 1.6% and nine in ten within 7%, soft ones worst, but no intensity was compared with a measurement."}, "notes": ["By symmetry, the optical modes are 13A2, seen in Raman spectra alone; and 20A1 + 18B1 + 18B2, seen in both Raman and infrared spectra.", "Only a few kinds of bond are examined in naming a mode's motion, so it may also stretch others.", "The lines are at their harmonic, transverse frequencies. Stability away from Γ wasn't calculated. Intensities are areas, averaged over directions and for a mole of the formula as it's written. A relative one has the largest as 100, and is null where symmetry forbids the line. Brackets give the direction of the field that is absorbed. Only the main shares of the kinetic energy are given.", "The remaining notes are on the crystal's structure and ground state.", "The gap in r²SCAN is typically 20 to 30% too narrow, by our tests."], "caution": "Some of these results are doubtful; see the notes after them.", "structure": {"cell": {"a": 11.395, "b": 11.372, "c": 5.336}, "sites": [["Sr", "4e", 0, 0.1616, 0], ["La", "4d", 0.3364, 0, 0.0173], ["Ga", "4c", 0.25, 0.25, 0.51], ["Ga", "4d", 0.144, 0, 0.4751], ["Ga", "4e", 0, 0.3565, 0.5426], ["O", "2a", 0, 0, 0.3273], ["O", "2b", 0, 0.5, 0.7067], ["O", "4d", 0.1485, 0, 0.8119], ["O", "4e", 0, 0.3683, 0.205], ["O", "8f", 0.1264, 0.2918, 0.7114], ["O", "8f", 0.2158, 0.1241, 0.305]], "relaxed_in": "r²SCAN", "starting_structure": "a calculated one from the Alexandria database"}, "values": {"infrared_active_lines": 56, "strongest_line_cm-1": 532, "its_intensity_km_per_mol": 897, "total_intensity_km_per_mol": 7103, "highest_polar_longitudinal_frequency_cm-1": 821, "lines": [{"frequency_cm-1": 59, "symmetry": "A2", "relative_intensity": null, "raman_active": true, "kinetic_energy": "La 61%, Sr 25%"}, {"frequency_cm-1": 63, "symmetry": "B1 (∥ a)", "relative_intensity": 0, "raman_active": true, "kinetic_energy": "La 51%, O 30%, Ga 19%"}, {"frequency_cm-1": 69, "symmetry": "A2", "relative_intensity": null, "raman_active": true, "kinetic_energy": "Sr 52%, O 28%, La 19%"}, {"frequency_cm-1": 72, "symmetry": "B2 (∥ b)", "relative_intensity": 0, "raman_active": true, "kinetic_energy": "Sr 41%, O 36%, Ga 22%"}, {"frequency_cm-1": 104, "symmetry": "B2 (∥ b)", "relative_intensity": 3, "raman_active": true, "kinetic_energy": "Ga 44%, La 38%"}, {"frequency_cm-1": 105, "symmetry": "B1 (∥ a)", "relative_intensity": 17, "raman_active": true, "kinetic_energy": "Sr 56%, Ga 24%"}, {"frequency_cm-1": 111, "symmetry": "B2 (∥ b)", "relative_intensity": 13, "raman_active": true, "kinetic_energy": "Ga 47%, Sr 20%, O 20%"}, {"frequency_cm-1": 113, "symmetry": "A1 (∥ c)", "relative_intensity": 0, "raman_active": true, "kinetic_energy": "Sr 56%, La 40%"}, {"frequency_cm-1": 115, "symmetry": "B1 (∥ a)", "relative_intensity": 3, "raman_active": true, "kinetic_energy": "Ga 72%, O 18%"}, {"frequency_cm-1": 128, "symmetry": "A1 (∥ c)", "relative_intensity": 0, "raman_active": true, "kinetic_energy": "La 32%, Sr 26%, Ga 24%"}, {"frequency_cm-1": 128, "symmetry": "B2 (∥ b)", "relative_intensity": 0, "raman_active": true, "kinetic_energy": "Sr 57%, Ga 15%, La 15%"}, {"frequency_cm-1": 131, "symmetry": "B1 (∥ a)", "relative_intensity": 0, "raman_active": true, "kinetic_energy": "La 52%, Sr 22%, Ga 17%"}, {"frequency_cm-1": 136, "symmetry": "A2", "relative_intensity": null, "raman_active": true, "kinetic_energy": "Ga 57%, O 31%"}, {"frequency_cm-1": 154, "symmetry": "A1 (∥ c)", "relative_intensity": 18, "raman_active": true, "kinetic_energy": "Ga 51%, O 22%"}, {"frequency_cm-1": 157, "symmetry": "A2", "relative_intensity": null, "raman_active": true, "kinetic_energy": "Ga 59%, O 33%"}, {"frequency_cm-1": 159, "symmetry": "A2", "relative_intensity": null, "raman_active": true, "kinetic_energy": "Ga 59%, O 29%"}, {"frequency_cm-1": 160, "symmetry": "B1 (∥ a)", "relative_intensity": 0, "raman_active": true, "kinetic_energy": "O 59%, Ga 34%"}, {"frequency_cm-1": 167, "symmetry": "A1 (∥ c)", "relative_intensity": 0, "raman_active": true, "kinetic_energy": "Ga 55%, O 28%"}, {"frequency_cm-1": 168, "symmetry": "B2 (∥ b)", "relative_intensity": 0, "raman_active": true, "kinetic_energy": "O 48%, Ga 39%"}, {"frequency_cm-1": 175, "symmetry": "A1 (∥ c)", "relative_intensity": 5, "raman_active": true, "kinetic_energy": "Sr 44%, La 22%, Ga 18%"}, {"frequency_cm-1": 178, "symmetry": "B1 (∥ a)", "relative_intensity": 2, "raman_active": true, "kinetic_energy": "La 43%, Ga 28%, O 28%"}, {"frequency_cm-1": 181, "symmetry": "B2 (∥ b)", "relative_intensity": 0, "raman_active": true, "kinetic_energy": "Sr 44%, Ga 33%, O 23%"}, {"frequency_cm-1": 203, "symmetry": "A1 (∥ c)", "relative_intensity": 18, "raman_active": true, "kinetic_energy": "Ga 34%, Sr 29%, La 23%"}, {"frequency_cm-1": 210, "symmetry": "A2", "relative_intensity": null, "raman_active": true, "kinetic_energy": "O 79%, Ga 17%"}, {"frequency_cm-1": 210, "symmetry": "A1 (∥ c)", "relative_intensity": 0, "raman_active": true, "kinetic_energy": "O 50%, Ga 30%, La 17%"}, {"frequency_cm-1": 215, "symmetry": "B2 (∥ b)", "relative_intensity": 0, "raman_active": true, "kinetic_energy": "Ga 52%, O 47%"}, {"frequency_cm-1": 219, "symmetry": "B2 (∥ b)", "relative_intensity": 28, "raman_active": true, "kinetic_energy": "O 86%"}, {"frequency_cm-1": 222, "symmetry": "B1 (∥ a)", "relative_intensity": 0, "raman_active": true, "kinetic_energy": "Ga 63%, O 35%"}, {"frequency_cm-1": 228, "symmetry": "A1 (∥ c)", "relative_intensity": 2, "raman_active": true, "kinetic_energy": "Ga 69%, O 26%"}, {"frequency_cm-1": 237, "symmetry": "B1 (∥ a)", "relative_intensity": 71, "raman_active": true, "kinetic_energy": "O 85%"}, {"frequency_cm-1": 237, "symmetry": "A2", "relative_intensity": null, "raman_active": true, "kinetic_energy": "O 92%"}, {"frequency_cm-1": 238, "symmetry": "B2 (∥ b)", "relative_intensity": 7, "raman_active": true, "kinetic_energy": "O 49%, Ga 49%"}, {"frequency_cm-1": 245, "symmetry": "A1 (∥ c)", "relative_intensity": 0, "raman_active": true, "kinetic_energy": "O 65%, Ga 28%"}, {"frequency_cm-1": 264, "symmetry": "B1 (∥ a)", "relative_intensity": 0, "raman_active": true, "kinetic_energy": "Ga 61%, O 37%"}, {"frequency_cm-1": 279, "symmetry": "B2 (∥ b)", "relative_intensity": 78, "raman_active": true, "kinetic_energy": "O 82%, Ga 15%"}, {"frequency_cm-1": 283, "symmetry": "A2", "relative_intensity": null, "raman_active": true, "kinetic_energy": "O 72%, Ga 21%"}, {"frequency_cm-1": 287, "symmetry": "B1 (∥ a)", "relative_intensity": 33, "raman_active": true, "kinetic_energy": "O 82%, Ga 16%"}, {"frequency_cm-1": 290, "symmetry": "A2", "relative_intensity": null, "raman_active": true, "kinetic_energy": "O 79%, Ga 20%"}, {"frequency_cm-1": 299, "symmetry": "A1 (∥ c)", "relative_intensity": 3, "raman_active": true, "kinetic_energy": "O 88%"}, {"frequency_cm-1": 301, "symmetry": "B2 (∥ b)", "relative_intensity": 5, "raman_active": true, "kinetic_energy": "O 65%, Ga 30%"}, {"frequency_cm-1": 308, "symmetry": "B1 (∥ a)", "relative_intensity": 37, "raman_active": true, "kinetic_energy": "O 79%, Ga 18%"}, {"frequency_cm-1": 333, "symmetry": "A1 (∥ c)", "relative_intensity": 1, "raman_active": true, "kinetic_energy": "O 80%, Ga 19%"}, {"frequency_cm-1": 395, "symmetry": "B2 (∥ b)", "relative_intensity": 1, "raman_active": true, "kinetic_energy": "O 77%, Ga 23%"}, {"frequency_cm-1": 418, "symmetry": "B1 (∥ a)", "relative_intensity": 9, "raman_active": true, "kinetic_energy": "O 89%"}, {"frequency_cm-1": 419, "symmetry": "A1 (∥ c)", "relative_intensity": 3, "raman_active": true, "kinetic_energy": "O 91%"}, {"frequency_cm-1": 469, "symmetry": "A1 (∥ c)", "relative_intensity": 15, "raman_active": true, "kinetic_energy": "O 81%, Ga 19%", "motion": "stretches Ga–O"}, {"frequency_cm-1": 487, "symmetry": "B2 (∥ b)", "relative_intensity": 0, "raman_active": true, "kinetic_energy": "O 83%, Ga 17%", "motion": "stretches Ga–O"}, {"frequency_cm-1": 491, "symmetry": "A1 (∥ c)", "relative_intensity": 22, "raman_active": true, "kinetic_energy": "O 74%, Ga 26%"}, {"frequency_cm-1": 495, "symmetry": "A2", "relative_intensity": null, "raman_active": true, "kinetic_energy": "O 85%", "motion": "stretches Ga–O"}, {"frequency_cm-1": 498, "symmetry": "B1 (∥ a)", "relative_intensity": 5, "raman_active": true, "kinetic_energy": "O 79%, Ga 20%", "motion": "stretches Ga–O"}, {"frequency_cm-1": 506, "symmetry": "A2", "relative_intensity": null, "raman_active": true, "kinetic_energy": "O 80%, Ga 20%", "motion": "stretches Ga–O"}, {"frequency_cm-1": 509, "symmetry": "B2 (∥ b)", "relative_intensity": 9, "raman_active": true, "kinetic_energy": "O 79%, Ga 21%", "motion": "stretches Ga–O"}, {"frequency_cm-1": 515, "symmetry": "B1 (∥ a)", "relative_intensity": 6, "raman_active": true, "kinetic_energy": "O 76%, Ga 24%", "motion": "stretches Ga–O"}, {"frequency_cm-1": 526, "symmetry": "A1 (∥ c)", "relative_intensity": 1, "raman_active": true, "kinetic_energy": "O 83%, Ga 17%", "motion": "stretches Ga–O"}, {"frequency_cm-1": 532, "symmetry": "A1 (∥ c)", "relative_intensity": 100, "raman_active": true, "kinetic_energy": "O 72%, Ga 28%", "motion": "stretches Ga–O"}, {"frequency_cm-1": 622, "symmetry": "B2 (∥ b)", "relative_intensity": 61, "raman_active": true, "kinetic_energy": "O 88%", "motion": "stretches Ga–O"}, {"frequency_cm-1": 642, "symmetry": "B2 (∥ b)", "relative_intensity": 3, "raman_active": true, "kinetic_energy": "O 87%", "motion": "stretches Ga–O"}, {"frequency_cm-1": 651, "symmetry": "B1 (∥ a)", "relative_intensity": 84, "raman_active": true, "kinetic_energy": "O 88%", "motion": "stretches Ga–O"}, {"frequency_cm-1": 654, "symmetry": "A1 (∥ c)", "relative_intensity": 52, "raman_active": true, "kinetic_energy": "O 89%", "motion": "stretches Ga–O"}, {"frequency_cm-1": 659, "symmetry": "B1 (∥ a)", "relative_intensity": 2, "raman_active": true, "kinetic_energy": "O 88%", "motion": "stretches Ga–O"}, {"frequency_cm-1": 660, "symmetry": "B2 (∥ b)", "relative_intensity": 39, "raman_active": true, "kinetic_energy": "O 90%", "motion": "stretches Ga–O"}, {"frequency_cm-1": 662, "symmetry": "A2", "relative_intensity": null, "raman_active": true, "kinetic_energy": "O 91%", "motion": "stretches Ga–O"}, {"frequency_cm-1": 678, "symmetry": "A1 (∥ c)", "relative_intensity": 12, "raman_active": true, "kinetic_energy": "O 91%", "motion": "stretches Ga–O"}, {"frequency_cm-1": 681, "symmetry": "B1 (∥ a)", "relative_intensity": 0, "raman_active": true, "kinetic_energy": "O 90%", "motion": "stretches Ga–O"}, {"frequency_cm-1": 726, "symmetry": "A1 (∥ c)", "relative_intensity": 5, "raman_active": true, "kinetic_energy": "O 92%", "motion": "stretches Ga–O"}, {"frequency_cm-1": 741, "symmetry": "A2", "relative_intensity": null, "raman_active": true, "kinetic_energy": "O 94%", "motion": "stretches Ga–O"}, {"frequency_cm-1": 757, "symmetry": "A1 (∥ c)", "relative_intensity": 0, "raman_active": true, "kinetic_energy": "O 96%", "motion": "stretches Ga–O"}, {"frequency_cm-1": 780, "symmetry": "B2 (∥ b)", "relative_intensity": 0, "raman_active": true, "kinetic_energy": "O 93%", "motion": "stretches Ga–O"}, {"frequency_cm-1": 810, "symmetry": "B1 (∥ a)", "relative_intensity": 13, "raman_active": true, "kinetic_energy": "O 92%", "motion": "stretches Ga–O"}]}, "ground_state": {"method": "r²SCAN", "program": "dft", "energy_above_hull_meV_per_atom": 0, "magnetic_order": "none"}, "notes_on_the_results": {"notes": ["The second strongest line, at 651 cm⁻¹, is 84% as strong as the strongest, so a small error could make them change places.", "The Born charges, as means over directions and each element's atoms, are 2.51 for Sr, 4.01 for La, 2.63 for Ga and −2.06 for O. A line's dipole needn't follow from the mean Born charges, since their principal values run from −2.80 to −1.51 for O."]}, "run_times": {"this_property": ["r²SCAN DFPT Γ-point phonons, permittivity and Born charges with their ground state (24 atoms, 24 k-points, further k-points of its own for the field's response): 74 s on 16 vCPUs (AMD EPYC)."]}}